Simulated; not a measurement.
{"formula": "Ag2F5", "space_group": "C2/c", "property": "electric field gradients and quadrupole couplings", "method": {"name": "r²SCAN", "program": "dft", "known_error": "In our tests on 74 crystals, 83 quadrupole couplings of various elements lay typically 10% from the measured ones, and within 25% four times in five, though small ones can be far off."}, "notes": ["The gradients are for atoms at rest. Vzz is the tensor's principal value of largest size. A site's number counts its element's sites in the structure's order."], "caution": "Some of these results are doubtful; see the notes after them.", "values": {"sites": {"Ag": {"Vzz_1e21_V_per_m2": -14.7, "asymmetry": 0.67, "Vzz_axis": "at 83° to its shortest bond (to F)"}, "F1": {"Vzz_1e21_V_per_m2": 23.1, "asymmetry": 0.22}, "F2": {"Vzz_1e21_V_per_m2": 24.9, "asymmetry": 0.09}, "F3": {"Vzz_1e21_V_per_m2": 16.9, "asymmetry": 0.61}}}, "structure": {"cell": {"a": 13.259, "b": 4.897, "c": 6.36, "beta": 102.54}, "sites": [["Ag", "8f", 0.1453, 0.2532, 0.2861], ["F", "4e", 0, 0.0942, 0.25], ["F", "8f", 0.1077, 0.4422, -0.0452], ["F", "8f", 0.2041, 0.0705, 0.6506]], "relaxed_in": "r²SCAN", "starting_structure": "a calculated one from the Alexandria database"}, "ground_state": {"method": "r²SCAN", "program": "dft", "energy_above_hull_meV_per_atom": 53, "magnetic_order": "none"}, "notes_on_the_results": {"notes": ["By Löwdin's projections, Ag's d orbitals hold 9.20 electrons, and dxy + dx²−y² − (dxz + dyz)/2 − dz² is −0.47, with z along the axis of Vzz. These counts move charge from anions to cations, so they compare only between sites with like neighbours, and to about 0.03 electron. A positive imbalance makes Vzz more positive, but uneven p orbitals, which aren't counted, often outweigh it.", "At F1, F2 and F3, a coarser mesh of k-points may change the gradient by up to a quarter, or by 0.04 × 10²¹ V/m² where it is small.", "The remaining notes are on the crystal's structure and ground state.", "The crystal lies 53 meV per atom above another structure of this formula, a measured one (COD 1509801) in space group P-1.", "By the formula's charges, there are holes on its Ag or its anions, which r²SCAN may spread too far. So the real crystal may have moments or a gap, as most other salts with such holes do in our calculations."]}, "run_times": {"this_property": ["r²SCAN single point with electric field gradients, 2 runs (14 atoms): 8 s (480 k-points) and 16 s (960 k-points) on 16 vCPUs (AMD EPYC).", "r²SCAN single point (14 atoms, 480 k-points): 17 s on 16 vCPUs (AMD EPYC).", "Together these used 11 vCPU-minutes."]}}